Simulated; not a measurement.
{"formula": "HoN", "space_group": "Fm-3m", "property": "the gap and the moments in HISS, a hybrid with two range separations", "method": {"name": "a middle-range hybrid, starting from the crystal as relaxed in r²SCAN", "program": "dft", "run_in": "HISS", "in_general": "HISS has exact exchange only at middle range (Lucero et al., 2012). Spin–orbit coupling and zero-point motion are left out. Allowing for those, in our tests it usually beat HSE06 in main-group semiconductors above 1.5 eV (tetrahedral ones mostly within 0.3), copper and silver halides, and wide-gap ionic crystals, though there it stays too narrow. Narrower gaps were too wide, and transition-metal oxides' by up to 3 eV. The DFT code gives the levels and the moments, and our own scripts find the band edges among them.", "caveats": ["The 4f electrons of Ho are held in the core, so these bands lack their levels, some of which may really lie inside a gap.", "The authors of HISS fitted its three parameters partly to the band gaps of a small set of solids, and this crystal may have been among them.", "Our PAW files hold the 4f electrons of Ho in the core, as those of a trivalent ion, so its 4f moments and levels are left out unless a method treats that shell by name."]}, "notes": ["The DFT code calculated the crystal as relaxed in r²SCAN, with no atom moved, in HISS, which has exact exchange only at middle range, on PBE: at most 36%, where two electrons are 0.8 Å apart, and none where they meet or are far apart.", "The 4f electrons of Ho are held in the core, so these bands lack their levels, some of which may really lie inside a gap."], "structure": {"cell": {"a": 4.85}, "sites": [["Ho", "4a", 0, 0, 0], ["N", "4b", 0.5, 0.5, 0.5]], "relaxed_in": "r²SCAN", "starting_structure": "a measured one from the Crystallography Open Database"}, "values": {"band_gap_by_HISS_in_eV": 1.4, "excess_of_the_least_direct_gap_over_the_band_gap_by_HISS_in_eV": 0.5}, "notes_on_the_results": {"notes": ["Band gap (HISS): 1.40 eV, indirect, from Γ to X. The least direct gap is 1.90 eV, at X. r²SCAN's own gap is 0.41 eV, and its least direct gap is 0.81 eV."]}, "run_times": {"this_calculation": ["HISS single point (2 atoms, 8×8×8 k-mesh): 8 s on 16 vCPUs (Intel Xeon)."]}}